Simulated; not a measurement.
{"step": "Al(CH3)3Br* + TaBr4* → Al(CH3)2Br* + Ta(CH3)Br4*", "face": "Al₃Ta(110)", "about": "Part of a network of reactions for the thermal atomic layer deposition of Al3Ta on itself. The slab was cut from the crystal at rev-vdW-DF2's lattice (a = 3.846, c = 8.550 Å), and is 8.1 Å thick, with its lowest 57% of atoms held and Al outermost. In rev-vdW-DF2 it had the lowest surface energy of 23 endings of 9 low-index faces that aren't polar, each in its smallest cell, at chemical potentials midway between those of the film's equilibria with its two neighbouring solids. In rev-vdW-DF2's tests of this slab with Cl, CO and an adatom, a finer k-mesh than the energies' moved an energy of adsorption by up to 0.01 eV (0.7%), a wider cell (where the site was the same) by 0.01 eV (0.6%), and more held layers by 0.04 eV (2.3%), where the percentages are of those energies' mean size.", "method": "Plane-wave PAW DFT in our DFT code. rev-vdW-DF2 made the structures and vibrations, from starts that learned potentials proposed, and r²SCAN+rVV10, optB88-vdW and RPBE are single points on those structures. optB88-vdW is close kin to rev-vdW-DF2, so their agreement shows little, and RPBE has no dispersion, so it binds large fragments too weakly. A star marks what is adsorbed. Each fragment is alone in its cell on a clean face, where a film that grows is crowded and rough. Energies are electronic, with no zero-point energy unless they say so. The slab is Al88Ta24, with its lowest 64 atoms held, in a cell of 1.86 nm² by 27.5 Å, with a dipole correction. Its k-mesh is 2×2 shifted for structures and 3×3 shifted for energies, which are extrapolated from a Gaussian smearing of 0.2 eV. Each energy had a search for lower electronic states. rev-vdW-DF2's also tested for a magnet, and the other methods have spin only where it found one. Wavenumbers are with the slab held still, so by the reduced mass the stretch of a bond to one of its atoms is too low, by up to about half where that atom is much the lighter. Reactants and products are each at their lowest found, and apart, from runs that aren't among those timed here. Atoms count as bonded within 1.22 times the sum of their covalent radii plus 0.1 Å, and hollows of different stacking aren't told apart.", "search": "The learned potential PET-MAD began 36 scans and 80 guesses with the bonds half made, and refined the lowest. Another learned potential climbed from 32 copies of the lowest tops. DFT tried 1 of the lowest paths, and a lower one may exist. Moves between sites and conformers are taken to be faster than the step. One calculator jumped between all these structures, which is the likely cause of any warning on its trajectory's energy.", "known_errors": ["Against 15 barriers of small molecules on Ru, Rh, Ir and NiAl, derived from measurements (three are those of functionals that match molecular beams, one of them RPBE), the mean absolute error was 0.41 eV (46% of the mean size) in rev-vdW-DF2, 0.50 (55%) in r²SCAN+rVV10, 0.35 (39%) in optB88-vdW and 0.16 (18%) in RPBE. On average rev-vdW-DF2 put the 7 from the gas 0.56 eV (77%) too low, the 5 splittings on the surface 0.29 eV (31%) too low and the 3 recombinations 0.28 eV (22%) too high. In rev-vdW-DF2, 29 differences between them of over 0.2 eV (0.87 on average) were 58% off, and 86% had the right sign. So rev-vdW-DF2 missed our pass mark (0.2 eV and 25%, with differences under 50% off and 85% right in sign). RPBE met it. Trends between faces are barely tested. No measured case had a halogen, a precursor or a large ligand, or was on Mo or a silicide.", "In all 26 whole reactions that were checked against tabulated enthalpies (of metal halides, carbonyls and RuO₄), all four methods put the way from the gaseous precursor to the film too far uphill, by a mean 1.6 to 1.9 eV a molecule (47% to 57% of the mean size). Their spread doesn't show this error, and how it's shared among the steps is unknown.", "A random 162 steps were searched again on PET-MAD alone, about three times as hard and from another seed. In rev-vdW-DF2 its top was over 0.1 eV lower (about 14% of a typical barrier) in 24, and that much higher in 11. Only 10 of the lower ones were converged saddles that lead to the products, and those were at most 0.5 eV lower.", "As a test of the program alone, VASP made r²SCAN+rVV10 single points on the same structures for 1099 steps of smaller fragments without spin. Its barriers differed from our DFT code's by a mean 0.004 eV (0.6% of their mean size), and by at most 0.03."], "outcome": "On the lowest proposed path DFT couldn't converge this step's saddle, so the barrier is only an estimate, which may be too high or too low. The top is no stationary point: DFT relaxed it with its reacting coordinates held where PET-MAD's path was highest, and with springs on any other bond within the adsorbate that was about to part. ", "reaction_energy_eV": {"rev-vdW-DF2": 0.32, "r²SCAN+rVV10": 0.0, "optB88-vdW": 0.44, "RPBE": 0.56, "range": "0.56 eV, 170% of their mean size (0.44 eV without RPBE)", "signs": "too near zero to tell"}, "in_rev-vdW-DF2": {"apart": {"Al(CH3)3Br*": "Br to 1 Al", "TaBr4*": "Ta to 4 Al and 1 Ta; Br to 1 Al (×4)", "Al(CH3)2Br*": "Al to 3 Al and 1 Ta; Br to 1 Al; C to 1 Al", "Ta(CH3)Br4*": "Ta to 4 Al and 1 Ta; Br to 1 Al (×4)"}, "at_the_top": {"bonds_to_the_slab_Å": {"Br2–Al(s)": [2.95], "C7–Al(s)": [2.08], "Ta15–Ta(s)": [2.71], "Ta15–Al(s)": [2.9, 3.06, 3.16, 3.23], "Br16–Al(s)": [2.52], "Br18–Al(s)": [2.58], "Br19–Al(s)": [2.47]}, "own_bonds_Å": {"Al1–Br2": 2.34, "Al1–C3": 1.95, "Al1–C11": 1.95, "Ta15–Br16": 2.78, "Ta15–Br17": 2.61, "Ta15–Br18": 2.67, "Ta15–Br19": 2.8}, "bader_charge_e": -2.29, "bader_charges_e": {"Al1": 2.21, "Br2": -0.81, "C3": -0.74, "C7": -0.64, "C11": -0.76, "Ta15": 0.99, "Br16": -0.68, "Br17": -0.57, "Br18": -0.65, "Br19": -0.68}, "work_function_eV": {"clean": 4.01, "with_it": 3.92}, "d_band_centre_of_the_bonded_atoms_when_clean_eV": 0.47, "largest_move_of_a_slab_atom_Å": 0.26, "wavenumbers_cm-1": "140i 14i 17 26 28 40 44 46 48 60 71 71 94 95 101 107 124 129 135 137 138 145 150 155 157 176 186 238 311 378 410 566 576 619 630 669 701 707 724 1124 1180 1187 1358 1382 1387 1393 1397 1403 2864 2916 2935 2972 2987 3006 3009 3026 3056"}}, "notes": ["Whatever has over nine atoms other than H is in a wider cell than the rest. Each energy is taken against its own cell's clean slab.", "Past the top further bonds part, to give Al(CH3)2Br* + Ta(CH3)Br3* + Br*, so the path doesn't end at the equation's products, and any backward rate follows only from detailed balance."], "run_times": ["a search for a fragment's poses with the learned potential PET-MAD (126 atoms): 1,073 s on 16 vCPUs (Intel Xeon).", "a search for a step's saddles with the learned potential PET-MAD (131 atoms): 6,142 s on 16 vCPUs (Intel Xeon).", "rev-vdW-DF2 search for a saddle and its ends in our DFT code, with the learned potential PET-MAD choosing the steps (131 atoms): 11,939 s on 16 vCPUs (Intel Xeon).", "rev-vdW-DF2 relaxation of a slab in our DFT code (112 atoms): 74 s on 16 vCPUs (AMD EPYC).", "rev-vdW-DF2 single point on a slab in our DFT code, with a search for lower electronic states, 2 runs (112 atoms): 42 to 577 s each on 16 vCPUs (AMD EPYC).", "r²SCAN+rVV10 single point on a slab in our DFT code, with a search for lower electronic states, 2 runs (112 to 131 atoms): 257 to 377 s each on 16 vCPUs (AMD EPYC).", "optB88-vdW single point on a slab in our DFT code, with a search for lower electronic states, 2 runs (112 to 131 atoms): 103 to 115 s each on 16 vCPUs (AMD EPYC).", "RPBE single point on a slab in our DFT code, with a search for lower electronic states, 2 runs (112 to 131 atoms): 89 to 375 s each on 16 vCPUs (Intel Xeon).", "searches for saddles and their ends with a learned potential, and not DFT (131 atoms): 36 s on one shared H100.", "a run of our DFT code that needed more memory (131 atoms): 249 s on 16 vCPUs (AMD EPYC).", "rev-vdW-DF2 single point on a slab in our DFT code, with a search for lower electronic states (131 atoms): 1,070 s on 32 vCPUs (Intel Xeon).", "rev-vdW-DF2 force constants of an adsorbate by finite differences in our DFT code, 4 runs (131 atoms): 772 to 3,005 s each on 16 vCPUs (AMD EPYC, Intel Xeon)."]}